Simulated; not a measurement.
{"formula": "K2CaI2Cl2", "space_group": "I4/mmm", "property": "band gap", "method": {"name": "HSE06, without phonons or spin–orbit coupling, but for the values that name the coupling", "program": "dft"}, "notes": ["The change that spin–orbit coupling makes to the gap is from HSE06 made self-consistent with it."], "structure": {"cell": {"a": 5.276, "c": 17.894}, "sites": [["K", "4e", 0, 0, 0.3683], ["Ca", "2a", 0, 0, 0], ["I", "4e", 0, 0, 0.1726], ["Cl", "4c", 0, 0.5, 0]], "relaxed_in": "r²SCAN+rVV10", "starting_structure": "a calculated one from the Alexandria database"}, "values": {"band_gap_eV": 5.1, "gap_type": "direct", "valence_top_at": "Γ", "conduction_bottom_at": "Γ", "least_direct_gap_eV": 5.1, "band_gap_with_spin_orbit_eV": 4.77, "least_direct_gap_with_spin_orbit_eV": 4.77}, "ground_state": {"method": "r²SCAN+rVV10", "program": "dft", "energy_above_hull_meV_per_atom": 19, "band_gap_eV": 4.67, "band_gap_with_spin_orbit_eV": 4.36, "magnetic_order": "none"}, "notes_on_the_results": {"on_the_method": {"known_error": "In our tests on ten ionic halides to which it gave 4 to 6 eV, HSE06 was 1.1 to 2.6 eV narrower than the measured band gap."}}, "run_times": {"this_property": ["HSE06 single point with band energies (7 atoms, 32 k-points, bands at 2 k-points): 14 s on 16 vCPUs (Intel Xeon).", "HSE06 single point (7 atoms, 25 k-points): 8 s on 16 vCPUs (Intel Xeon).", "HSE06+SOC single point (7 atoms, 25 k-points): 42 s on 16 vCPUs (Intel Xeon).", "Together these used 17 vCPU-minutes."]}}